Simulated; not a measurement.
{"formula": "Sc5Hf2Zr4", "space_group": "C2/m", "property": "plasma frequency and Fermi velocity", "method": {"name": "r²SCAN", "program": "The DFT code and BoltzTraP2 26.3.1", "known_error": "In our tests on 28 metals, its plasma frequencies missed the measured ones by 13% in the median and were mostly too high, most of all in the magnets Fe and FeSn, at 1.7 and 2.6 times the measured."}, "notes": ["BoltzTraP2 interpolated the bands from 5056 irreducible k-points. The sums over the Fermi surface are at 300 K, without spin–orbit coupling. The plasma frequency is Drude's, unscreened. All electrons are taken to have one mean free path λ, which isn't calculated. Correlations that make electrons heavier are left out."], "structure": {"cell": {"a": 15.349, "b": 3.192, "c": 12.564, "beta": 123.16}, "sites": [["Sc", "2a", 0, 0, 0], ["Sc", "4i", 0.0482, 0, 0.6369], ["Sc", "4i", 0.0899, 0, 0.2775], ["Hf", "4i", 0.2795, 0, 0.8131], ["Zr", "4i", 0.3215, 0, 0.4535], ["Zr", "4i", 0.3558, 0, 0.0977]], "relaxed_in": "r²SCAN", "starting_structure": "a calculated one from the Alexandria database"}, "values": {"plasma_frequency_eV": 2.83, "rms_fermi_velocity_1e5_m_per_s": 2.42, "resistivity_times_mean_free_path_1e-16_ohm_m2": 15.8, "lowest_plasma_frequency_eV": 2.32, "highest_plasma_frequency_eV": 3.55, "resistivity_times_mean_free_path_along_best_axis_1e-16_ohm_m2": 10.8, "resistivity_times_mean_free_path_along_worst_axis_1e-16_ohm_m2": 22.1}, "ground_state": {"method": "r²SCAN", "program": "dft", "energy_above_hull_meV_per_atom": 76, "magnetic_order": "none"}, "notes_on_the_results": {"notes": ["The plasma frequency is 3.55 eV along b, 2.45 at 8° from a and 2.32 at 8° from the normal to the ab plane, with a root mean square of 2.83. On their own k-mesh, these sums have 1.22 states per eV and atom at the Fermi level.", "The resistivity times λ is 10.8 × 10⁻¹⁶ Ω m² along b, 19.3 at 17° from the normal to the bc plane and 22.1 at 17° from c, with a harmonic mean of 15.8."]}, "run_times": {"this_property": ["r²SCAN single point with band energies, 13 runs (11 atoms, 225 k-points): from 14 s (bands at 88 k-points) to 52 s (bands at 1,264 k-points) on 16 vCPUs, summing to 7.3 min.", "BoltzTraP2, band interpolation and Boltzmann transport, 4 runs (11 atoms, 12 bands): from 5 s (88 irreducible k-points) to 19 s (1,748 irreducible k-points) on 4 vCPUs (AMD EPYC), summing to 34 s.", "BoltzTraP2, band interpolation and Boltzmann transport (11 atoms, 12 bands, 5,056 irreducible k-points): 61 s on 32 vCPUs (AMD EPYC).", "Together these used 2.5 vCPU-hours."]}}